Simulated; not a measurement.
{"formula": "TiNb5C6", "space_group": "C2/m", "property": "Bader charges", "method": {"name": "r²SCAN, with Bader's analysis of the density", "program": "our DFT code", "known_error": "In our tests on over 100 crystals, our DFT code's and VASP's mean charges of an element differed by 0.01 e in the median, and by about 0.3 e at most, in perchlorates, where our DFT code's match a calculation with all the electrons."}, "notes": ["A Bader charge is not an oxidation state: in a salt it's usually smaller, and in an alloy it also counts how the atoms share the space.", "Our own script averages the atoms' charges, and gives any maximum of the density on a bond between two like atoms of a non-metal or metalloid to those atoms.", "Electrons between the atoms, as in an electride, count as an atom's unless the density has a maximum there."], "structure": {"cell": {"a": 5.459, "b": 9.459, "c": 5.459, "beta": 109.46}, "sites": [["Ti", "2a", 0, 0, 0], ["Nb", "2d", 0, 0.5, 0.5], ["Nb", "4g", 0, 0.3334, 0], ["Nb", "4h", 0, 0.1652, 0.5], ["C", "4i", 0.2468, 0, 0.7533], ["C", "8j", 0.2473, 0.1646, 0.2481]], "relaxed_in": "r²SCAN", "starting_structure": "a calculated one from the Alexandria database"}, "values": {"mean_charges_e": {"Ti": 1.77, "Nb": 1.86, "C": -1.84}, "mean_basin_volumes_Å3": {"Ti": 8.0, "Nb": 10.8, "C": 11.8}}, "ground_state": {"method": "r²SCAN", "program": "our DFT code", "energy_above_hull_meV_per_atom": 0, "magnetic_order": "none"}, "run_times": {"this_property": ["Our DFT code, r²SCAN single point with Bader charges (12 atoms, 9×9×9 k-mesh): 13 s on 16 vCPUs (AMD EPYC)."]}}